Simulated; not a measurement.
{"film": "amorphous In–Ga–Zn oxide (In:Ga:Zn = 2:1:1)", "defect": "one F in place of an O", "series": "F atoms in place of O in amorphous In–Ga–Zn oxide (In:Ga:Zn = 2:1:1), from site to site", "method": "Plane-wave PAW DFT in our DFT code, at the one k-point (¼, ¼, ¼) and at the film's own fixed lattice. r²SCAN found the structures, with the middle of a smooth cutoff at 330 eV in the searches and then at 540 eV. HSE06, DD-PBE0 and HISS are single points at those structures, at 510 eV. DD-PBE0 has 1/ε∞ = 0.267 of exact exchange, by the film's calculated ε∞, and HISS is a double range-separated hybrid. An even number of electrons was relaxed without spin, and then tested for a lower magnetic state in r²SCAN, but not in the hybrids. \"HSE06, relaxed\" is no single point, but has each structure converged again in HSE06. At each charge DFT relaxed starting structures about the site. Where a first round of those gave a form of the wanted sort, with an even number of electrons, a learned potential proposed more. The lowest form of that sort was taken, which needn't be the lowest in the cell. Where hops were searched, it then settled, step by step, into any lower minimum that it reaches with its charge kept, either over less than 0.2 eV or, if that minimum is no hop away, by a way no higher than its lowest hop. The film wasn't annealed about it. At +1 it's the ion F⁻ at the chosen O's site, or within 2.5 Å of it. At −1, r²SCAN searched for a form that traps two further electrons on metals, of which one lies within 4.2 Å of that site or of the ion. Where there is none, or the level (+1/−1) lies over the conduction edge, it's a shallow donor as far as this search shows, and any such trap is at most metastable. Its starts had the ion at or beside its site, so that form and level are for an ion that has had no time to diffuse away. Parting into a neutral vacancy and a distant ion is often lower, and is estimated apart, where both were calculated. That adds the vacancy's formation energy to that of the added ion that is its cell's lowest in r²SCAN, with no interaction or barrier. Charge 0 wasn't searched, since all three traps of one electron that we tested gave it to the band in a larger cell. A formation energy has the Fermi level at the same method's conduction edge, counts F from ½F₂ and O from ½O₂ at rest, and has Kumagai and Oba's correction for a charge's images. A level (q/q′) is the Fermi level at which those charges' lowest forms tie. Unless they say otherwise, levels are counted from the same method's conduction edge in the perfect cell, with its atoms at rest, so a positive one is in the band. The valence edge is that cell's highest filled level, and a level under it means that the holes would rather be in the band. Two charges' forms may lie at different places, and what is calculated from both then includes the energy of that move. The edges are from a 2×2×2 mesh through Γ. Electrons that spread over more than a quarter of the atoms are the band's, and give no value. Atoms' charges and spins, lengths and harmonic wavenumbers are r²SCAN's, the last with all but the defect's own atoms held. A free energy adds the ideal gases, those atoms' modes and an O₂'s spin states, less the chosen O's three modes for each O of the film that those atoms include or replace, and no other change in the film's vibrations or edges. To see whether the glass itself had relaxed, each of r²SCAN's forms was undone and relaxed, which can miss a gain. A form one hop away wasn't, and may include one. It's the end of a hop that was recorded, and others may end lower. In, Ga and Zn count as bonded to O, F or N within 2.65, 2.35 and 2.5 Å, and to Cl within 0.35 more. Two anions are bonded within 2.1 Å, or 2.3 with Cl. A metal's count of O leaves out an added O₂. Its bond to O is broken or made if it passes that length by 0.15 Å on both sides. Coordinates are in Å from the middle of the defect's anions, or from the O that has most of a lone hole, as are a form's distances to the chosen site and to other forms. The film's change leaves out any atom that is added or taken out, with its bonds.", "film's_making": "The film is modelled by 8 cubic, periodic and stoichiometric cells of 171 atoms, with no surface and no hydrogen of their own. A learned potential cooled each from a melt, at 10 K/ps from 1,900 to 700 K, at no pressure. r²SCAN relaxed the cells to zero pressure, though a cube keeps a shear stress of about 1 GPa, and aged them: it put a vacancy (neutral, and +2) or a proton at each O, or a hydride beside each metal atom, relaxed, undid that and relaxed again, and kept any form that was over 0.04 eV lower with no O–O or metal–metal bond. A wider search can still find lower ones. A sputtered or ALD film isn't made so, and its structure may differ.", "known_errors": "At 30 sites of ten such defects in three compositions, r²SCAN's search was repeated with up to twice the starts and other random shakes. Of their 55 forms, 51 kept their energy within 0.05 eV. The other four differed by 0.3 to 0.5 eV (20 to 35% of r²SCAN's mean gap), two each way, so a search can miss a lower form. The two that fell were among the five traps beside F or Cl, so the level (+1/−1) may well be too high, there by 0.15 eV. In cells four times as large, relaxed again in r²SCAN at the lower cutoff and with no new search, 55 formation energies moved by 0.13 eV, and 39 levels by 0.12 (root mean squares; both about 9% of that gap). Those of charged added O, of two holes and of two trapped electrons moved by up to 0.5. At the same structures, 16 r²SCAN levels differed in VASP by 0.04 eV, and 47 formation energies by 0.08 (root mean squares; 3 and 6% of that gap). From each method's conduction edge, 27 two-electron levels of added O, and of N, F or Cl in an O's place, lay on average 0.60 eV higher in r²SCAN than in the RPA with G₀W₀'s edge, and 0.42 higher in HSE06 (20 and 14% of G₀W₀'s gap). DD-PBE0's and HISS's differed from the RPA's by 2 and 4% of it (root mean squares).", "lab_check": "No energy or level of this defect in an amorphous film was compared with a measurement, so those and their trends with composition are unchecked. In crystals, the enthalpies of making ZnF₂ and GaF₃ from their metals' oxides and F₂, with O₂ given off, were compared with measured ones, at 298 K and with r²SCAN's harmonic modes. HSE06's were 2.5% off (0.05 eV for each F; a root mean square), within our bar of 0.2 eV, r²SCAN's and DD-PBE0's 3%, and HISS's 6%. In crystalline In₂O₃ and ZnO, r²SCAN's search found no form that traps further electrons. That agrees with measured films of In₂O₃ and (Mg,Zn)O, in which F is a shallow donor, though most of their F gives no carrier. HSE06's gap of amorphous InGaZnO₄ is 21% under measured ones, and DD-PBE0's and HISS's are 8 to 9% over.", "cell": {"atoms": "In36 Ga18 Zn18 O99", "side_Å": 13.01, "film's_density_g/cm³": 6.1}, "site": "cell 2, site 152 (InGa2), an O that was chosen at random, apart from its cell's others", "that_O_in_the_perfect_film": {"its_metals_(and_how_many_O_each_has)": "Ga at 1.83 Å (4 O), Ga at 1.88 Å (4 O), In at 2.12 Å (6 O)", "Bader_charge_e": -1.31, "electron's_potential_energy_over_the_mean_at_O_eV": -0.31, "atoms_within_3.5_Å_of_it_xyz": "O 0.00 0.00 0.00; Ga -0.92 -1.44 -0.65; Ga 0.63 1.33 -1.16; In -0.99 1.19 1.45; O 2.36 1.20 -0.54; O -2.69 0.52 0.44; O 0.56 -2.09 -1.78; O -0.33 2.76 -0.42; O -0.78 -2.60 0.85; O 0.14 0.96 -2.87; In 3.04 -0.44 0.63; Zn 0.01 -1.85 2.59; O -0.83 -0.16 3.12; O 0.54 2.33 2.33; O -2.19 -1.94 -1.82"}, "cell's_gap_eV": {"r²SCAN": 1.25, "HSE06": 2.3, "DD-PBE0": 3.16, "HISS": 3.23, "HSE06, relaxed": 2.42}, "calculated_static_permittivity_in_the_correction": 13.8, "charges": [{"charge": "+1", "starting_structures": "26", "it_is": "a fluoride ion", "its_anions": [{"atom": "F", "its_metals_(and_how_many_O_each_has)": "Ga at 2.01 Å (3 O), Ga at 2.02 Å (4 O), In at 2.28 Å (5 O)", "Bader_charge_e": -0.8}], "from_the_chosen_site_Å": 0.21, "film's_change": {"furthest_move": "O by 1.00 Å", "move_over_0.5_Å": "2 O", "bonds_broken": "1 In–O", "bonds_made": "1 In–O and 1 Ga–O"}, "atoms_within_3.5_Å_xyz": "F 0.00 0.00 0.00; Ga 0.58 1.43 -1.29; Ga -1.33 -1.33 -0.74; In -1.28 1.10 1.53; O -2.53 0.20 -0.07; O 2.24 1.16 -0.59; O 0.27 -1.96 -1.81; O -0.98 -2.51 0.71; O -0.50 2.70 -0.52; O -0.08 0.94 -2.89; O -0.64 -0.26 3.04; Zn -0.01 -1.97 2.42; In 3.03 -0.48 0.58; O 0.36 2.27 2.21; O 2.32 0.08 2.48; O 2.36 -2.48 0.56", "its_own_atoms'_wavenumbers_cm⁻¹": [386, 308, 261], "formation_energy_eV": {"r²SCAN": -0.72, "HSE06": -0.39, "DD-PBE0": -0.01, "HISS": 0.14, "HSE06, relaxed": -0.33}, "of_which_the_images'_correction_in_r²SCAN_eV": 0.09, "to_add_for_a_free_energy_eV": {"against": "1 bar of F₂ and 0.2 bar of O₂"}}, {"charge": "−1", "starting_structures": "46, of which 32 shared their charge with a band, or had no bond to hold it", "it_is": "a fluoride ion, with two electrons trapped near it", "its_anions": [{"atom": "F", "its_metals_(and_how_many_O_each_has)": "Ga at 1.91 Å (3 O), In at 2.16 Å (5 O)", "Bader_charge_e": -0.8}], "trapped_electrons": {"of_the_highest_filled_level": "In with 4 O has 20% (and gains 0.64 e), Ga with 3 O has 16% (and gains 0.48 e)", "closest_of_those_metals": "In–Ga at 2.68 Å, against 3.17 in the perfect film"}, "from_the_chosen_site_Å": 0.32, "film's_change": {"furthest_move": "O by 1.77 Å", "move_over_0.5_Å": "2 O, 1 Zn, 2 In and 1 Ga", "bonds_broken": "4 In–O and 1 Zn–O", "bonds_made": "2 In–O and 2 Zn–O"}, "atoms_within_3.5_Å_xyz": "F 0.00 0.00 0.00; Ga -1.13 -1.34 -0.76; In -1.04 1.44 1.23; Ga 0.73 1.67 -1.84; O -0.93 -2.42 0.75; O 0.34 -1.99 -1.82; O -2.66 0.61 0.24; O 2.22 1.49 -0.71; O -0.38 2.81 -0.70; Zn -0.11 -1.60 2.46; In 3.00 -0.19 0.36; O -0.89 0.11 2.95; O 0.50 2.52 2.09; O 2.45 -2.23 0.43; O 2.37 0.27 2.34", "its_own_atoms'_wavenumbers_cm⁻¹": [422, 327, 171], "trapped_electrons'_Kohn–Sham_level_from_the_conduction_edge_eV": {"r²SCAN": -0.39, "HSE06": -1.01, "DD-PBE0": -1.8, "HISS": -1.57, "HSE06, relaxed": -1.17}, "formation_energy_eV": {"r²SCAN": 1.44, "HSE06": 1.34, "DD-PBE0": 0.99, "HISS": 1.21, "HSE06, relaxed": 1.26}, "of_which_the_images'_correction_in_r²SCAN_eV": 0.05, "to_add_for_a_free_energy_eV": {"against": "1 bar of F₂ and 0.2 bar of O₂"}}], "between_the_charges'_forms_in_r²SCAN_Å": {"+1 and −1": 0.3}, "levels_from_the_conduction_edge_eV": {"(+1/−1)": {"r²SCAN": 1.08, "HSE06": 0.86, "DD-PBE0": 0.5, "HISS": 0.54, "HSE06, relaxed": 0.79}}, "stablest_of_these_charges_at_the_conduction_edge,_before_any_hop": {"r²SCAN": "+1", "HSE06": "+1", "DD-PBE0": "+1", "HISS": "+1", "HSE06, relaxed": "+1"}, "those_methods_agree_on_it": true, "formation_energy_of_this_site's_bare_vacancy,_before_any_settling_elsewhere,_by_charge_eV": {"+2": {"r²SCAN": 3.14, "HSE06": 3.28, "DD-PBE0": 4.04, "HISS": 4.33, "HSE06, relaxed": 3.37}, "0": {"r²SCAN": 4.01, "HSE06": 3.86, "DD-PBE0": 3.91, "HISS": 4.34, "HSE06, relaxed": 3.85}}, "energy_of_filling_it_from_½F₂,_with_electrons_at_the_conduction_edge_eV": {"from charge 0 to +1": {"r²SCAN": -4.74, "HSE06": -4.24, "DD-PBE0": -3.92, "HISS": -4.2, "HSE06, relaxed": -4.18}, "from charge +2 to +1": {"r²SCAN": -3.87, "HSE06": -3.66, "DD-PBE0": -4.05, "HISS": -4.19, "HSE06, relaxed": -3.7}}, "if_it_parts_into_that_vacancy_and_a_distant_ion": {"added_ions_compared_in_this_cell": 2, "formation_energy_of_the_lowest_at_−1_eV": {"r²SCAN": -3.06, "HSE06": -2.98, "DD-PBE0": -3.38, "HISS": -3.64, "HSE06, relaxed": -3.01}, "its_sum_with_the_neutral_vacancy's_eV": {"r²SCAN": 0.95, "HSE06": 0.88, "DD-PBE0": 0.52, "HISS": 0.7, "HSE06, relaxed": 0.84}, "that_sum_over_the_searched_form_at_−1_eV": {"r²SCAN": -0.49, "HSE06": -0.46, "DD-PBE0": -0.46, "HISS": -0.51, "HSE06, relaxed": -0.41}, "level_(+1/−1)_with_that_sum,_from_the_conduction_edge_eV": {"r²SCAN": 0.84, "HSE06": 0.63, "DD-PBE0": 0.27, "HISS": 0.28, "HSE06, relaxed": 0.59}}, "notes": ["At charge +1, this is the form into which it settled while its hops were searched, 0.03 eV under the first search's lowest in r²SCAN. ", "At charge −1, in r²SCAN, the highest filled level lies within 0.55 eV of the conduction edge, so in a larger cell the band may take its electrons.", "In r²SCAN, HSE06, DD-PBE0, HISS and relaxed HSE06 it's a shallow donor here, unless the ion can leave its site behind, and this form at −1 is at most metastable."], "note_on_the_runs": "A run of rough relaxations has up to four, with the time of all and the steps of the longest.", "run_times": ["rough r²SCAN relaxations of a search, in our DFT code, 37 runs (171 atoms): 86 to 3,425 s each on 4 vCPUs (AMD EPYC, Intel Xeon).", "relaxations with a learned potential, and not DFT (171 atoms): 7 s on one shared H100.", "r²SCAN relaxation and single point, in our DFT code, 4 runs (171 atoms): 212 to 464 s each on 8 vCPUs (AMD EPYC, Intel Xeon).", "single points in HSE06, DD-PBE0, HISS, with the search for lower states, in our DFT code, 4 runs (171 atoms): 44 to 70 s each on one H100.", "HSE06 relaxation and single point, in our DFT code, 3 runs (171 atoms): 25 to 33 s each on one H100.", "r²SCAN force constants by finite differences, in our DFT code, 4 runs (171 atoms): 304 to 708 s each on 8 vCPUs (Intel Xeon).", "the molecule F₂ in each method, with its modes, in our DFT code (2 atoms): 270 s on 8 vCPUs (AMD EPYC).", "the molecule O₂ in each method, in our DFT code (2 atoms): 291 s on 8 vCPUs (AMD EPYC).", "rough r²SCAN relaxations of a search, in our DFT code (171 atoms): 37 s on 8 vCPUs (AMD EPYC).", "HSE06 relaxation and single point, in our DFT code (171 atoms): 21 s on one H200.", "single points in r²SCAN, HSE06, DD-PBE0, HISS, with the search for lower states, in our DFT code (171 atoms): 126 s on one H200.", "single points in HSE06, with the search for lower states, in our DFT code (171 atoms): 46 s on one H200."]}